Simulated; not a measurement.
{"formula": "LaPuN2I", "space_group": "P2_1/m", "property": "altermagnetism and spin splitting", "method": {"name": "r²SCAN", "program": "dft", "known_error": "Its classing of a given order agreed with a second analysis for all 137 antiferromagnets in our tests, so it is as sure as the calculated order and structure."}, "notes": ["The values leave out spin–orbit coupling.", "The remaining notes are on the crystal's structure and ground state.", "A partly filled 5f shell has several states in r²SCAN, and a calculation can end in one that is up to 0.1 eV per atom above the lowest, with another gap and another ranking of the magnetic orders.", "The moments on plutonium are the spins alone, without the orbital moment, which opposes the spin and is usually as large or larger. The real moments on plutonium, and their order, may be quite different, or they may vanish.", "r²SCAN puts the filled 5f levels of plutonium too high and the empty ones too low, so the real gap may be much wider than r²SCAN's, as it was by 1.5 to 2 eV in our tests of three dioxides.", "r²SCAN can choose the wrong magnetic order, or give one to a crystal that really has none."], "caution": "The crystal's structure or ground state is in some doubt; see the notes after the results.", "structure": {"cell": {"a": 7.492, "b": 4.216, "c": 8.073, "beta": 106.62}, "sites": [["La", "2e", 0.1587, 0.25, 0.4203], ["Pu", "2e", 0.1348, 0.25, 0.9107], ["N", "2e", 0.9787, 0.25, 0.1048], ["N", "2e", 0.9948, 0.25, 0.6387], ["I", "2e", 0.5388, 0.25, 0.2469]], "relaxed_in": "r²SCAN", "starting_structure": "a calculated one from the Alexandria database"}, "values": {"is_altermagnet": false, "largest_spin_moment_within_a_sphere_μB": 3.55}, "ground_state": {"method": "r²SCAN", "program": "dft", "energy_above_hull_meV_per_atom": 0, "magnetic_order": "antiferromagnetic"}, "notes_on_the_results": {"notes": ["In the calculated order, spins are opposed in 1/4 of the Pu–Pu pairs at 3.50 Å and in half at 4.22 Å. The real crystal's pattern can be another.", "It isn't an altermagnet, since a translation takes one spin's atoms to the other's, which makes the two spins' bands the same at every k-point. None of the orders that were searched is one.", "The remaining notes are on the crystal's structure and ground state.", "In its magnetic order, a distortion strains the crystal by up to 0.4% and shifts atoms by up to 0.03 Å, which is averaged out in the structure that is given.", "The ground state's band edges weren't searched for again with spin–orbit coupling, so its gap with that may be too wide."]}}